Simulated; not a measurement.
{"fragment": "Al(N(CH3)2)3F", "formula": "AlC6H18N3F", "face": "Al₃Ta(110)", "about": "Part of a network of reactions for the thermal atomic layer deposition of Al3Ta on itself. The slab was cut from the crystal at rev-vdW-DF2's lattice (a = 3.846, c = 8.550 Å), and is 8.1 Å thick, with its lowest 57% of atoms held and Al outermost. In rev-vdW-DF2 it had the lowest surface energy of 23 endings of 9 low-index faces that aren't polar, each in its smallest cell, at chemical potentials midway between those of the film's equilibria with its two neighbouring solids. In rev-vdW-DF2's tests of this slab with Cl, CO and an adatom, a finer k-mesh than the energies' moved an energy of adsorption by up to 0.01 eV (0.7%), a wider cell (where the site was the same) by 0.01 eV (0.6%), and more held layers by 0.04 eV (2.3%), where the percentages are of those energies' mean size.", "method": "Plane-wave PAW DFT. rev-vdW-DF2 made the structures and vibrations, from starts that learned potentials proposed, and r²SCAN+rVV10, optB88-vdW and RPBE are single points on those structures. optB88-vdW is close kin to rev-vdW-DF2, so their agreement shows little, and RPBE has no dispersion, so it binds large fragments too weakly. A star marks what is adsorbed. Each fragment is alone in its cell on a clean face, where a film that grows is crowded and rough. Energies are electronic, with no zero-point energy unless they say so. The slab is Al88Ta24, with its lowest 64 atoms held, in a cell of 1.86 nm² by 27.5 Å, with a dipole correction. Its k-mesh is 2×2 shifted for structures and 3×3 shifted for energies, which are extrapolated from a Gaussian smearing of 0.2 eV. Each energy had a search for lower electronic states. rev-vdW-DF2's also tested for a magnet, and the other methods have spin only where it found one. Free molecules and solids were relaxed in rev-vdW-DF2 too, in cells and meshes of their own, and each method has one cutoff for them and the slab. Atoms count as bonded within 1.22 times the sum of their covalent radii plus 0.1 Å, and hollows of different stacking aren't told apart. Wavenumbers are with the slab held still, so by the reduced mass the stretch of a bond to one of its atoms is too low, by up to about half where that atom is much the lighter.", "search": "The learned potential PET-MAD relaxed 112 starts, which were made by docking it at random sites. It then tried 96 changes to the lowest. Another learned potential relaxed 144 more starts. DFT relaxed 4 of the proposed structures.", "known_errors": ["Against 9 binding energies of H, O and small molecules on Ru, Rh and Ir, derived from measurements, the mean absolute error was 0.33 eV (29% of the mean size) in rev-vdW-DF2, 0.49 (43%) in r²SCAN+rVV10, 0.33 (29%) in optB88-vdW and 0.29 (25%) in RPBE. In rev-vdW-DF2, all of them were too strong. RPBE's error is mostly that of NH₃ and two alkanes, which it binds too weakly or not at all. In rev-vdW-DF2, 7 differences between them of over 0.2 eV (0.61 on average) were 25% off, and 100% had the right sign. So rev-vdW-DF2 missed our pass mark (0.2 eV and 25%, with differences under 50% off and 85% right in sign). Trends between faces are barely tested. No measured case had a halogen, a precursor or a large ligand, or was on Mo or a compound.", "In all 26 whole reactions that were checked against tabulated enthalpies (of metal halides, carbonyls and RuO₄), all four methods put the way from the gaseous precursor to the film too far uphill, by a mean 1.6 to 1.9 eV a molecule (47% to 57% of the mean size). Their spread doesn't show this error, and how it's shared among the steps is unknown.", "A random 75 early fragments were searched again, about three times as hard and from another seed. In rev-vdW-DF2 that found a state over 0.1 eV lower (3% of a mean formation energy) in 6 of them, by at most 0.8 eV. The larger ones among them had had about 50 to 65 starts on PET-MAD, where later ones have 112."], "first_starts_that_became_something_else_on_PET-MAD": {"Al(N(CH3)2)3* + F*": 12, "Al(N(CH3)2)2F* + N(CH3)2*": 2}, "formation_energy_eV": {"reaction": "Al(solid) + 6 CH4(g) + 3 NH3(g) + HF(g) → Al(N(CH3)2)3F* + 8 H2(g)", "rev-vdW-DF2": 0.43, "r²SCAN+rVV10": 0.92, "optB88-vdW": -0.11, "RPBE": 4.14, "range": "4.25 eV, 304% of their mean size (1.03 eV without RPBE)", "signs": "differ"}, "in_rev-vdW-DF2": {"bonded": "Al to 1 Al; N to 1 Al (×3)", "bonds_to_the_slab_Å": {"Al1–Al(s)": [3.04], "N6–Al(s)": [2.07], "N15–Al(s)": [2.03], "N24–Al(s)": [2.06]}, "own_bonds_Å": {"Al1–N6": 2.05, "C2–N6": 1.49, "N6–C7": 1.49, "Al1–N15": 1.94, "C11–N15": 1.48, "N15–C16": 1.49, "Al1–N24": 1.99, "C20–N24": 1.49, "N24–C25": 1.49, "Al1–F29": 1.71}, "bader_charge_e": "not given, as its basins were doubtful", "work_function_eV": {"clean": 4.01, "with_it": 3.67}, "largest_move_of_a_slab_atom_Å": 0.33, "poses_and_their_eV_above_it_on_the_structures_mesh": [["Al to 1 Al; N to 1 Al (×3)", 0.0], ["N to 1 Al (×2)", 0.09], ["N to 1 Al (×2)", 0.2], ["Al to 1 Al; N to 1 Al (×3)", 0.2]], "structure_Å": "Al1 0.00 0.00 2.49; C2 1.38 2.46 2.85; H3 1.10 2.35 3.91; H4 2.25 3.13 2.77; H5 0.54 2.95 2.32; N6 1.70 1.13 2.25; C7 2.82 0.61 3.08; H8 3.26 -0.30 2.63; H9 3.62 1.37 3.12; H10 2.49 0.38 4.11; C11 1.51 -2.37 2.60; H12 1.64 -2.18 3.68; H13 2.32 -1.87 2.05; H14 1.60 -3.46 2.44; N15 0.18 -1.90 2.14; C16 -0.82 -2.78 2.79; H17 -0.89 -2.57 3.87; H18 -1.80 -2.66 2.32; H19 -0.53 -3.83 2.63; C20 -2.87 -0.29 3.12; H21 -3.85 0.19 3.06; H22 -3.01 -1.34 2.84; H23 -2.51 -0.24 4.16; N24 -1.93 0.41 2.20; C25 -2.09 1.85 2.50; H26 -1.80 2.07 3.54; H27 -1.49 2.47 1.82; H28 -3.15 2.16 2.37; F29 0.01 0.08 4.20; Al(s) -0.13 -1.91 0.12; Al(s) 2.25 1.35 0.27; Al(s) -2.26 -0.08 0.23"}, "run_times": ["a search for a fragment's poses with the learned potential PET-MAD (141 atoms): 1,186 s on 16 vCPUs (AMD EPYC).", "relaxations with a learned potential, and not DFT (141 atoms): 44 s on one shared H100.", "rev-vdW-DF2 relaxation of a slab, 5 runs (112 to 141 atoms): 74 to 564 s each on 16 vCPUs (AMD EPYC).", "rev-vdW-DF2 single point on a slab, with a search for lower electronic states, 2 runs (112 atoms): 42 to 577 s each on 16 vCPUs (AMD EPYC).", "r²SCAN+rVV10 single point on a slab, with a search for lower electronic states, 2 runs (112 to 141 atoms): 257 to 261 s each on 16 vCPUs (AMD EPYC).", "optB88-vdW single point on a slab, with a search for lower electronic states, 2 runs (112 to 141 atoms): 103 to 369 s each on 16 vCPUs (AMD EPYC, Intel Xeon).", "RPBE single point on a slab, with a search for lower electronic states, 2 runs (112 to 141 atoms): 83 to 89 s each on 16 vCPUs (AMD EPYC, Intel Xeon).", "a run of the DFT code that needed more memory, 2 runs (141 atoms): 257 to 290 s each on 16 vCPUs (AMD EPYC).", "rev-vdW-DF2 single point on a slab, with a search for lower electronic states, 2 runs (141 atoms): 237 to 662 s each on 32 vCPUs (AMD EPYC, Intel Xeon).", "rev-vdW-DF2 force constants of an adsorbate by finite differences in the DFT code, 5 runs (141 atoms): 870 to 3,574 s each on 16 vCPUs (AMD EPYC, Intel Xeon)."]}